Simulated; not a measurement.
{"formula": "Nb2SnC", "space_group": "P6_3/mmc", "property": "cell", "units": {"volume": "Å³ per atom", "a": "Å", "c": "Å"}, "notes": ["A calculated cell leaves out zero-point and thermal expansion, unless its method names them.", "The starting structure is a calculated one from the Materials Project, with 8 atoms in the primitive cell.", "A method without structure_from relaxed the crystal itself. Its time sums all of its runs on this crystal, with any search of magnetic orders. A method with structure_from starts from that ground state, whose runs its time leaves out, and so does one with relaxed_again_from, which then relaxes the crystal by its own method. Runs on elements and free atoms, which many crystals share, are mostly left out too. Machines differ, so like runs' times can differ severalfold. K-points are counted before symmetry."], "calculated": {"the local density approximation": [{"method": "LDA", "program": "our DFT code", "values": {"volume": 15.26, "a": 3.213, "c": 13.647}, "vCPU_hours": 0.049, "longest_run": "Our DFT code, LDA relaxation (8 atoms, 900 k-points, 4 steps): 8 s on 4 vCPUs (AMD EPYC)"}], "GGAs": [{"method": "AM05", "program": "VASP 6.6.1", "values": {"volume": 15.49, "a": 3.223, "c": 13.771}}, {"method": "BLYP", "program": "our DFT code", "values": {"volume": 16.81, "a": 3.337, "c": 13.942}, "vCPU_hours": 0.061, "longest_run": "Our DFT code, BLYP relaxation (8 atoms, 900 k-points, 5 steps): 14 s on 4 vCPUs (Intel Xeon)"}, {"method": "PBE", "program": "our DFT code", "values": {"volume": 16.05, "a": 3.264, "c": 13.913}, "vCPU_hours": 0.052, "longest_run": "Our DFT code, PBE relaxation (8 atoms, 432 k-points, 5 steps): 10 s on 4 vCPUs (Intel Xeon)"}, {"method": "PBEsol", "program": "our DFT code", "values": {"volume": 15.55, "a": 3.229, "c": 13.771}, "vCPU_hours": 0.049, "longest_run": "Our DFT code, PBEsol relaxation (8 atoms, 900 k-points, 4 steps): 8 s on 4 vCPUs (AMD EPYC)"}, {"method": "revPBE", "program": "our DFT code", "values": {"volume": 16.24, "a": 3.276, "c": 13.976}, "vCPU_hours": 0.063, "longest_run": "Our DFT code, revPBE relaxation (8 atoms, 900 k-points, 4 steps): 12 s on 4 vCPUs (Intel Xeon)"}, {"method": "RPBE", "program": "our DFT code", "values": {"volume": 16.31, "a": 3.281, "c": 14}, "vCPU_hours": 0.05, "longest_run": "Our DFT code, RPBE relaxation (8 atoms, 432 k-points, 5 steps): 10 s on 4 vCPUs (Intel Xeon)"}, {"method": "PBEsol, at 300 K with vibrations, on the crystal relaxed again in that", "program": "Our DFT code; the learned potential PET-OMAD; the learned potential PET-MAD; the learned potential PET-OMat", "relaxed_again_from": "r²SCAN", "calculation": "quasi-harmonic phonons", "notes": ["Learned potentials only chose its wavevectors and screened its stability."], "values": {"volume": 15.68}, "details": {"volume": "and 15.55 without them"}, "vCPU_hours": 2.5, "longest_run": "Our DFT code, PBEsol single point (16 atoms, 120 k-points): 44 s on 4 vCPUs (Intel Xeon)"}], "GGAs with dispersion forces": [{"method": "BEEF-vdW", "program": "VASP 6.6.1", "values": {"volume": 16.12, "a": 3.268, "c": 13.941}}, {"method": "optB86b-vdW", "program": "VASP 6.6.1", "values": {"volume": 15.81, "a": 3.255, "c": 13.784}}, {"method": "optB88-vdW", "program": "VASP 6.6.1", "values": {"volume": 16.08, "a": 3.282, "c": 13.792}}, {"method": "PBE+D3", "program": "our DFT code", "values": {"volume": 15.53, "a": 3.226, "c": 13.782}, "vCPU_hours": 0.05, "longest_run": "Our DFT code, PBE+D3 relaxation (8 atoms, 900 k-points, 4 steps): 8 s on 4 vCPUs (AMD EPYC)"}, {"method": "rev-vdW-DF2", "program": "VASP 6.6.1", "values": {"volume": 15.85, "a": 3.258, "c": 13.789}}, {"method": "revPBE+D3", "program": "our DFT code", "values": {"volume": 15.26, "a": 3.204, "c": 13.732}, "vCPU_hours": 0.056, "longest_run": "Our DFT code, revPBE+D3 relaxation (8 atoms, 432 k-points, 6 steps): 11 s on 4 vCPUs (Intel Xeon)"}, {"method": "rVV10", "program": "VASP 6.6.1", "values": {"volume": 16.39, "a": 3.294, "c": 13.96}}, {"method": "vdW-DF-cx", "program": "VASP 6.6.1", "values": {"volume": 15.64, "a": 3.241, "c": 13.752}}, {"method": "vdW-DF2", "program": "VASP 6.6.1", "values": {"volume": 17.22, "a": 3.368, "c": 14.021}}, {"method": "vdW-DF3-opt2", "program": "VASP 6.6.1", "values": {"volume": 15.8, "a": 3.255, "c": 13.776}}], "meta-GGAs": [{"method": "LAK", "program": "VASP 6.6.1", "values": {"volume": 16.45, "a": 3.299, "c": 13.964}}, {"method": "MS2", "program": "VASP 6.6.1", "values": {"volume": 15.8, "a": 3.247, "c": 13.851}}, {"method": "OFR2", "program": "VASP 6.6.1", "values": {"volume": 15.76, "a": 3.261, "c": 13.694}}, {"method": "r²SCAN", "program": "our DFT code", "values": {"volume": 15.91, "a": 3.265, "c": 13.789}, "vCPU_hours": 0.13, "longest_run": "Our DFT code, r²SCAN relaxation (8 atoms, 900 k-points, 4 steps): 22 s on 4 vCPUs (Intel Xeon Platinum 8488C)"}, {"method": "r²SCAN", "program": "VASP 6.6.1", "values": {"volume": 15.93, "a": 3.27, "c": 13.77}}, {"method": "r²SCAN+D3", "program": "our DFT code", "values": {"volume": 15.68, "a": 3.247, "c": 13.735}, "vCPU_hours": 0.11, "longest_run": "Our DFT code, r²SCAN+D3 relaxation (8 atoms, 900 k-points, 4 steps): 12 s on 16 vCPUs (AMD EPYC)"}, {"method": "r²SCAN+D4", "program": "our DFT code", "values": {"volume": 15.8, "a": 3.256, "c": 13.762}, "vCPU_hours": 0.086, "longest_run": "Our DFT code, r²SCAN+D4 relaxation (8 atoms, 432 k-points, 5 steps): 9 s on 4 vCPUs (AMD EPYC)"}, {"method": "r²SCAN+rVV10", "program": "our DFT code", "values": {"volume": 15.78, "a": 3.255, "c": 13.758}, "vCPU_hours": 0.16, "longest_run": "Our DFT code, r²SCAN+rVV10 relaxation (8 atoms, 432 k-points, 6 steps): 12 s on 16 vCPUs (AMD EPYC)"}, {"method": "SCAN", "program": "VASP 6.6.1", "values": {"volume": 15.78, "a": 3.266, "c": 13.663}}, {"method": "r²SCAN, at 300 K with vibrations", "program": "Our DFT code; the learned potential PET-OMAD; the learned potential PET-MAD; the learned potential PET-OMat", "structure_from": "r²SCAN", "calculation": "quasi-harmonic phonons", "notes": ["Learned potentials only chose its wavevectors and screened its stability."], "values": {"volume": 16.05}, "details": {"volume": "and 15.91 without them"}, "vCPU_hours": 4.0, "longest_run": "Our DFT code, r²SCAN single point (32 atoms, 60 k-points): 91 s on 16 vCPUs (Intel Xeon)"}], "hybrid functionals": [{"method": "B3LYP", "program": "our DFT code", "values": {"volume": 16.25, "a": 3.299, "c": 13.796}, "vCPU_hours": 1.3, "longest_run": "Our DFT code, B3LYP relaxation (8 atoms, 128 k-points, 5 steps): 95 s on 16 vCPUs (AMD EPYC)"}, {"method": "HSE06", "program": "our DFT code", "values": {"volume": 15.63, "a": 3.246, "c": 13.708}, "vCPU_hours": 1.3, "longest_run": "Our DFT code, HSE06 single point (8 atoms, 128 k-points, spin-polarised): 93 s on 16 vCPUs (AMD EPYC)"}, {"method": "HSE06+D3", "program": "our DFT code", "values": {"volume": 14.99, "a": 3.195, "c": 13.566}, "vCPU_hours": 1.2, "longest_run": "Our DFT code, HSE06+D3 relaxation (8 atoms, 128 k-points, 6 steps): 1.9 min on 16 vCPUs (AMD EPYC)"}, {"method": "HSEsol", "program": "our DFT code", "values": {"volume": 15.34, "a": 3.225, "c": 13.623}, "vCPU_hours": 2.2, "longest_run": "Our DFT code, HSEsol relaxation (8 atoms, 128 k-points, 6 steps): 2.5 min on 16 vCPUs (Intel Xeon)"}, {"method": "PBE0", "program": "our DFT code", "values": {"volume": 15.62, "a": 3.245, "c": 13.698}, "vCPU_hours": 1.6, "longest_run": "Our DFT code, PBE0 relaxation (8 atoms, 128 k-points, 6 steps): 2.4 min on 16 vCPUs (Intel Xeon)"}, {"method": "r²SCAN0", "program": "our DFT code", "values": {"volume": 15.58, "a": 3.246, "c": 13.654}, "vCPU_hours": 1.4, "longest_run": "Our DFT code, r²SCAN0 relaxation (8 atoms, 128 k-points, 6 steps): 1.9 min on 16 vCPUs (AMD EPYC)"}, {"method": "r²SCANh", "program": "our DFT code", "values": {"volume": 15.75, "a": 3.257, "c": 13.719}, "vCPU_hours": 1.3, "longest_run": "Our DFT code, r²SCANh relaxation (8 atoms, 128 k-points, 6 steps): 2.4 min on 16 vCPUs (Intel Xeon)"}]}, "without_a_value": [{"methods": ["revTPSS in VASP"], "why": "Our set-up doesn't run it."}, {"methods": ["AFQMC on the volume, on r²SCAN in our DFT code"], "why": "Our set-up doesn't run it: As it's set up here, AFQMC walks closed shells at one k-point, so it takes only an insulator without moments, and this crystal isn't one."}]}